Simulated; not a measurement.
{"formula": "LiMnPO4", "space_group": "Pnma", "property": "band gap and magnetic moments under pressure", "method": {"name": "r²SCAN+U (U = 1.7 eV on Mn), from cells of slightly less and more volume with the shape and atoms relaxed, at 0 K", "program": "dft", "known_error": "In our tests of r²SCAN on nine mostly stiff crystals without moments, the gap's dE/d ln V was on average 1.0 eV from the measured one and its dE/dP 7 meV per GPa, though a soft crystal's error per GPa can be many times that, and those tests say nothing of a magnet's slopes."}, "notes": ["The remaining notes are on the crystal's structure and ground state.", "In our tests on oxides of divalent Mn or Ni, the gap in r²SCAN with a U was mostly too narrow, by up to 1.8 eV.", "r²SCAN+U can choose the wrong magnetic order, or give one to a crystal that really has none."], "caution": "Some of these results are doubtful; see the notes after them.", "structure": {"cell": {"a": 10.44, "b": 6.105, "c": 4.728}, "sites": [["Li", "4a", 0, 0, 0], ["Mn", "4c", 0.2192, 0.25, 0.47], ["P", "4c", 0.4091, 0.25, 0.9087], ["O", "4c", 0.046, 0.25, 0.7141], ["O", "4c", 0.4054, 0.25, 0.2311], ["O", "8d", 0.1603, 0.549, 0.2762]], "relaxed_in": "r²SCAN+U (U = 1.7 eV on Mn)", "starting_structure": "a measured one from the Crystallography Open Database"}, "values": {"gap_slope_with_pressure_meV_per_GPa": 6.3, "gap_slope_with_log_volume_eV": -0.57, "least_direct_gap_slope_with_log_volume_eV": -0.4, "log_moment_slope_with_log_volume": 0.05, "hydrostatic_bulk_modulus_GPa": 91.3}, "ground_state": {"method": "r²SCAN+U", "program": "dft", "energy_above_hull_meV_per_atom": 0, "band_gap_eV": 4.3, "magnetic_order": "antiferromagnetic"}, "notes_on_the_results": {"notes": ["With 2% less and more volume (steps of 0.02 in ln V), and the shape and atoms relaxed, in the same magnetic order, the pressure changes by +1.90 and −1.75 GPa, which is a bulk modulus of 91.3 GPa. Each 1% of volume changes a by 0.39%, b by 0.28% and c by 0.33%.", "The r²SCAN+U gap changes by +11 meV when squeezed and by −12 meV when stretched, so dE/d ln V is −0.57 eV and dE/dP is 6.3 meV per GPa.", "The least direct gap changes by +8 meV when squeezed and by −8 meV when stretched, so its dE/d ln V is −0.40 eV and its dE/dP is 4.4 meV per GPa.", "The integral of the spin density's size, which is 0.70 μB per atom, changes by −0.09% when squeezed and by +0.09% when stretched, so d ln m/d ln V is 0.05.", "A slope of under 1 eV in the volume is within the method's error, so even its sign is unsure."]}, "run_times": {"this_property": ["r²SCAN+U relaxation in a fixed cell, 6 runs (28 atoms, 126 k-points, spin-polarised): from 31 s (2 steps) to 72 s (5 steps) on 16 vCPUs (AMD EPYC), summing to 5.5 min.", "r²SCAN+U single point with band energies, 3 runs (28 atoms, 126 k-points, bands at 51 k-points, spin-polarised): 35 to 46 s each on 16 vCPUs (AMD EPYC), summing to 2.0 min.", "Together these used 2.0 vCPU-hours."]}}